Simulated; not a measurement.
{"formula": "Na3Sr3GaP4", "space_group": "P6_3mc", "property": "lattice thermal conductivity", "of": {"temperature_K": 600}, "method": {"name": "the phonons' Boltzmann equation with three-phonon, four-phonon and isotope scattering, and wave-like tunnelling between branches, on forces from r²SCAN+rVV10", "program": "The DFT code, phono3py 4.13 and FourPhonon 1.3, with our own scripts for the force constants", "known_error": "In our test of r²SCAN near 300 K on 7 crystals with such strongly damped phonons, it was typically a factor of 1.4 from the measured value, and mostly too low."}, "notes": ["The conductivity is a mean over directions, for the perfect lattice as it is at 0 K, whether or not that survives to this temperature.", "The force constants were fitted to the forces in 64 randomly displaced supercells, with Born charges found by perturbation theory with r²SCAN.", "The strongest bonds set the cubic forces' share, which says little of a loosely held atom.", "The carriers' medians are weighted by the heat that each mode carries, and that of the free path needn't be the product of the other two. These medians follow whichever modes still carry the heat, so more scattering can raise them.", "Branches are counted from the lowest at each wavevector.", "The phonons' mesh has 343 wavevectors, and a listed mode's share of the heat is that of all its equivalent wavevectors together. The modes nearest Γ also stand for the longer waves that the mesh misses, so their shares, and those of the lowest frequencies, depend on the mesh.", "Tunnelling between branches is in the conductivity, and is left out of the shares of the heat and of the medians.", "An element's sites are numbered in the order in which the structure lists them.", "Wavevectors q are in the reciprocal axes of the conventional cell."], "caution": "Some of these results are doubtful; see the notes after them.", "structure": {"cell": {"a": 9.335, "c": 7.356}, "sites": [["Na", "6c", 0.1342, 0.8658, 0], ["Sr", "6c", 0.4775, 0.5225, 0.3311], ["Ga", "2b", "1/3", "2/3", 0.7061], ["P", "2b", "1/3", "2/3", 0.0445], ["P", "6c", 0.1904, 0.8096, 0.6117]], "relaxed_in": "r²SCAN+rVV10", "starting_structure": "a measured one from the Crystallography Open Database"}, "values": {"conductivity_W_per_m_K": 0.87, "conductivity_by_axis_W_per_m_K": {"a": 0.84, "b": 0.84, "c": 0.94}, "isotopically_pure_conductivity_W_per_m_K": 0.87, "conductivity_in_100_nm_grains_W_per_m_K": 0.75, "conductivity_by_axis_within_one_100_nm_grain_W_per_m_K": {"a": 0.73, "b": 0.73, "c": 0.79}, "frequency_below_which_heat_is_carried_in_100_nm_grains_cm-1": {"50%": 42, "90%": 135}, "percent_of_heat_by_the_lowest_three_branches_in_100_nm_grains": 80, "lattice_thermal_diffusivity_mm2_per_s": 0.54, "isochoric_heat_capacity_MJ_per_m3_K": 1.62, "heat_carriers": {"median_free_path_nm": 15, "median_speed_km_per_s": 2.7, "median_lifetime_ps": 5.3, "percent_of_heat_capacity_that_carries_half_the_heat": 0.32}, "frequency_below_which_heat_is_carried_cm-1": {"50%": 38, "90%": 115}, "percent_of_heat_by_frequency_cm-1": {"0 to 20": 15, "20 to 40": 39, "40 to 60": 28, "60 to 80": 5, "80 to 100": 2, "100 to 120": 3, "120 to 140": 2, "140 to 160": 1, "160 to 180": 2, "over 180": 4}, "percent_of_heat_by_branch": {"1": 23, "2": 32, "3": 29, "4": 1, "5": 0, "6": 0, "7 to 66": 15}, "modes_that_carry_the_most_heat": [{"branch": 3, "at": "q = (1/7, 0, 0)", "equivalent_wavevectors": 6, "frequency_cm-1": 29, "speed_km_per_s": 4.8, "lifetime_ps": 10, "percent_of_heat": 8.5}, {"branch": 3, "at": "q = (1/7, 0, 1/7)", "equivalent_wavevectors": 12, "frequency_cm-1": 43, "speed_km_per_s": 4.6, "lifetime_ps": 5.5, "percent_of_heat": 8.2}, {"branch": 2, "at": "q = (1/7, 0, 1/7)", "equivalent_wavevectors": 12, "frequency_cm-1": 26, "speed_km_per_s": 2.9, "lifetime_ps": 12, "percent_of_heat": 7.1}, {"branch": 2, "at": "q = (1/7, 0, 0)", "equivalent_wavevectors": 6, "frequency_cm-1": 17, "speed_km_per_s": 2.8, "lifetime_ps": 23, "percent_of_heat": 6.8}, {"branch": 1, "at": "q = (1/7, 0, 1/7)", "equivalent_wavevectors": 12, "frequency_cm-1": 25, "speed_km_per_s": 2.6, "lifetime_ps": 8.9, "percent_of_heat": 4.5}, {"branch": 3, "at": "q = (0, 0, 1/7)", "equivalent_wavevectors": 2, "frequency_cm-1": 34, "speed_km_per_s": 5.1, "lifetime_ps": 10, "percent_of_heat": 4.3}, {"branch": 1, "at": "q = (1/7, 0, 0)", "equivalent_wavevectors": 6, "frequency_cm-1": 16, "speed_km_per_s": 2.7, "lifetime_ps": 12, "percent_of_heat": 3.2}, {"branch": 1, "at": "q = (0, 0, 1/7)", "equivalent_wavevectors": 2, "frequency_cm-1": 19, "speed_km_per_s": 2.8, "lifetime_ps": 20, "percent_of_heat": 2.4}], "heat_capacity_weighted_anharmonic_linewidth_percent_of_frequency": 7.3, "cubic_forces_at_classical_thermal_displacements_percent_of_harmonic": 29, "four_phonon_percent_of_heat_carrying_phonons_scattering": 11, "tunnelling_percent_of_conductivity": 32}, "ground_state": {"method": "r²SCAN+rVV10", "program": "dft", "energy_above_hull_meV_per_atom": 0, "magnetic_order": "none"}, "notes_on_the_results": {"notes": ["The conductivity would be 9% higher without four-phonon scattering, and unchanged in the relaxation-time approximation.", "Our own correction for the longest sound waves, which phono3py's mesh samples poorly, gives 13% of the conductivity.", "The grains' walls are taken to scatter every phonon. The conductivity in grains includes 0.28 W/(m K) of tunnelling, which was calculated again with the walls' scattering added to the modes' widths. The values by axis within one grain include tunnelling.", "Tunnelling isn't calculated again for the mean values without four-phonon scattering and with one isotope of each element, but is held at 0.28 W/(m K).", "By the fitted force constants, the lowest optical mode at Γ is 72 cm⁻¹, with 89% of its kinetic energy on Sr; and the lowest mode of the waves that double the cell, at M, is 45 cm⁻¹, moving the atoms mostly perpendicular to c, with 55% of its kinetic energy on Sr, 22% on P (15% on P2) and 17% on Ga. A mode can be low because its atoms are heavy, so these shares needn't show which atom is held most loosely.", "At 600 K its phonons are strongly damped. Heat then also shifts their frequencies, which is left out, and can change the value by a third or more.", "A separate calculation of its harmonic spectrum, by frozen waves, found no imaginary mode at its own wavevectors.", "The remaining notes are on the crystal's structure and ground state.", "At its size, the gap in r²SCAN+rVV10 is typically 20 to 40% too narrow, by our tests, and can be under half the real one."]}, "run_times": {"this_property": ["Drawing of randomly displaced supercells: 2 s on 4 vCPUs (AMD EPYC).", "r²SCAN+rVV10 single point, 68 runs: from 10 s (66 atoms, 4 k-points) to 47 s (110 atoms, 2×2×2 k-mesh) on 16 vCPUs (AMD EPYC), summing to 21 min.", "r²SCAN DFPT permittivity and Born charges with their ground state (22 atoms, 80 k-points, further k-points of its own for the field's response): 71 s on 16 vCPUs (AMD EPYC).", "phono3py and FourPhonon, phonon Boltzmann transport with three-phonon scattering and randomly sampled four-phonon processes, after a fit of force constants to given forces (22 atoms, 343 three-phonon q-points): 4.9 min on 16 vCPUs (AMD EPYC).", "Together these used 7.2 vCPU-hours."]}}